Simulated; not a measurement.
{"formula": "Na3La2PrTe6", "space_group": "C2/m", "property": "band gap", "method": {"name": "HSE06, without phonons or spin–orbit coupling, but for the values that name the coupling", "program": "our DFT code", "known_error": "In our tests on six semiconductors with 4f electrons in the core, HSE06's gap was narrower than the measured one, mostly an edge of absorption, by 0.35 eV on average and by up to 0.6."}, "notes": ["HSE06's band edges were sought on its k-mesh, at points where the ground state's bands lie at or near their edges, and where its own levels pointed to a narrower gap. So a place that symmetry doesn't fix is usually taken from those bands, and is only rough.", "Real 4f levels can lie within the gap, and absorb light below it.", "Coordinates of k are in the reciprocal axes of the conventional cell.", "The remaining notes are on the crystal's structure and ground state.", "Pr is calculated as trivalent, with its 4f electrons held in the core, so their moment and levels are left out. Its PAW file is pslibrary's, regenerated with an added f projector that was set by agreement with VASP.", "The ground state's values with spin–orbit coupling are our DFT code's without it, plus the changes that VASP finds in r²SCAN, since our DFT code can't add it with our PAW files that hold 4f electrons in the core."], "caution": "The crystal's structure or ground state is in some doubt; see the notes after the results.", "values": {"band_gap_eV": 1.93, "gap_type": "indirect", "valence_top_at": "near k = (0.19, 0.11, −0.05)", "conduction_bottom_at": "zone-boundary point k = (0, 1, 0)", "least_direct_gap_eV": 2.34, "least_direct_gap_at": "near k = (0, 0.77, 0)", "band_gap_with_spin_orbit_eV": 1.7, "least_direct_gap_with_spin_orbit_eV": 2.22}, "structure": {"cell": {"a": 7.958, "b": 13.78, "c": 7.871, "beta": 109.68}, "sites": [["Na", "2a", 0, 0, 0], ["Na", "4g", 0, 0.3331, 0], ["La", "4h", 0, 0.1667, 0.5], ["Pr", "2d", 0, 0.5, 0.5], ["Te", "4i", 0.2508, 0, 0.7453], ["Te", "8j", 0.2474, 0.3345, 0.7456]], "relaxed_in": "r²SCAN+rVV10", "starting_structure": "a calculated one from the Alexandria database"}, "ground_state": {"method": "r²SCAN+rVV10", "program": "our DFT code", "energy_above_hull_meV_per_atom": 0, "band_gap_eV": 1.65, "band_gap_with_spin_orbit_eV": 1.41, "magnetic_order_without_4f_moments": "none"}, "notes_on_the_results": {"notes": ["The gap with spin–orbit coupling is HSE06's, less the 0.23 eV that the coupling takes from the gap in VASP's r²SCAN on this structure. That is only an estimate, and may be too wide, since VASP's band edges weren't searched for. The least direct gap with it is estimated in the same way. The coupling can't be added in our DFT code, since our PAW files with 4f electrons in the core are only scalar-relativistic.", "The remaining notes are on the crystal's structure and ground state.", "The ground state's band edges weren't searched for again with spin–orbit coupling, so its gap with that may be too wide."]}, "run_times": {"this_property": ["Our DFT code, HSE06 single point with band energies (12 atoms, 3×3×3 k-mesh, bands at 8 k-points): 5.3 min on 16 vCPUs (Intel Xeon)."]}}